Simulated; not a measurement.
{"formula": "Ba3SrTi4O12", "space_group": "I4mm", "property": "surface energy and band edges", "of": {"face": "(1 0 0)", "termination": "half a plane of Ti4O8, with Ba3SrO4 at 1.99 Å beneath it as cut"}, "method": {"name": "r²SCAN on a slab, with HSE06 for the band edges that are marked so", "program": "dft", "known_error": "In our tests on ten faces, ionisation energies were on average 0.4 eV off in HSE06 and 0.8 in r²SCAN, and up to 1.1 and 1.7 too low (MgO), and seven faces' affinities 0.3 and 0.4 eV off on average, and up to 0.9 and 1.2; the surface energy is untested."}, "notes": ["The cut leaves half of one plane on each side, and a face that ends in a whole plane can have very different values.", "The slab is bare and stoichiometric. A learned potential (PET-OMat) chose its cut and starting positions, from which r²SCAN relaxed it, with its middle held. A reconstruction may have been missed.", "The remaining notes are on the crystal's structure and ground state.", "The gap in r²SCAN is typically 20 to 30% too narrow, by our tests."], "structure": {"cell": {"a": 7.912, "c": 8.123}, "sites": [["Ba", "2a", 0, 0, 0], ["Ba", "4b", 0, 0.5, 0.0006], ["Sr", "2a", 0, 0, 0.5089], ["Ti", "8c", 0.2492, 0.2492, 0.2591], ["O", "8c", 0.2466, 0.2466, 0.4848], ["O", "8d", 0.2476, 0, 0.7399], ["O", "8d", 0.2492, 0, 0.2408]], "relaxed_in": "r²SCAN", "starting_structure": "an ordered model of a disordered alloy, made by putting other elements into a structure from the Materials Project or the Crystallography Open Database and relaxing it with the learned potential PET-OMat", "slab": {"atoms": 100, "thickness_A": 19.8, "surface_cell": {"a": 7.91, "b": 8.12, "gamma": 90.0}}}, "values": {"surface_energy_J_per_m2": 1.23, "ionisation_energy_eV": 5.87, "electron_affinity_eV": 3.63, "ionisation_energy_hse06_eV": 6.52, "electron_affinity_hse06_eV": 3.19, "gap_at_face_eV": 2.24, "tensile_surface_stress_averaged_over_directions_N_per_m": 2.4, "outer_atoms_move_out_from_slab_middle_A": {"O": {"least": 0.01, "greatest": 0.14}, "Ti": -0.07}}, "ground_state": {"method": "r²SCAN", "program": "dft", "energy_above_hull_meV_per_atom": 6, "magnetic_order": "none"}, "notes_on_the_results": {"notes": ["The cut breaks 15.6 Ba–O (2.78 to 2.91 Å), 12.4 Ti–O (1.98 to 2.23 Å) and 9.3 Sr–O (2.77 to 2.94 Å) bonds per nm², for the two new faces together."]}, "run_times": {"this_property": ["The learned potential PET-OMat, first guess at the structure, which DFT may not use (20 atoms): 9 s on 4 vCPUs (Intel Xeon).", "The learned potential PET-OMat, screening and relaxations of candidate slabs, 6 runs (at most 128 atoms): from 74 s (1 face) to 5.7 min (13 faces) on 16 vCPUs (Intel Xeon), summing to 15 min.", "r²SCAN single point, 19 runs: from 21 s (40 atoms, 9 k-points, cell with vacuum) to 8.9 min (120 atoms, 40 k-points, cell with vacuum) on 16 vCPUs (AMD EPYC), summing to 42 min.", "r²SCAN single point, 8 runs: from 14 s (20 atoms, 45 k-points) to 47 s (60 atoms, 4 k-points, cell with vacuum) on 4 vCPUs (AMD EPYC), summing to 3.2 min.", "r²SCAN relaxation in a fixed cell, 4 runs (cell with vacuum): from 39 s (40 atoms, 9 k-points, 7 steps) to 1.7 min (100 atoms, 6 k-points, 10 steps) on 16 vCPUs (AMD EPYC), summing to 3.9 min.", "r²SCAN single point with band energies, 2 runs (9 k-points, cell with vacuum): 60 s (60 atoms, bands at 20 k-points) and 1.9 min (100 atoms, bands at 16 k-points) on 16 vCPUs (AMD EPYC).", "r²SCAN single point with band energies, 2 runs (20 atoms, bands at 1 k-point): 9 s (32 k-points) and 9 s (3×3×3 k-mesh) on 4 vCPUs (AMD EPYC).", "HSE06 single point (20 atoms, 32 k-points): 22 s on 16 vCPUs (AMD EPYC).", "HSE06 single point, 2 runs (4 k-points, cell with vacuum): 7.5 min (40 atoms) and 14 min (60 atoms) on 16 vCPUs (AMD EPYC).", "Together these used 23 vCPU-hours.", "These runs were for 8 cuts of its faces together."]}}